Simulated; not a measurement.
{"material": "amorphous Si₆₁Ca₃₉ oxynitride with 45% N", "nominal_atomic_percent": {"Ca": 16.85, "N": 25.56, "O": 31.23, "Si": 26.36}, "how_its_cells_were_made": "The learned potential PET-MAD-S 1.6 cooled 6 melts of about 102 atoms (starting temperature 3400 to 4100 K) at 75 to 91 K/ps, with its pressure corrected to DFT's, to 45% of their starting temperature, and then to 300 K in a few ps. VASP, in r²SCAN+rVV10 without spin, then relaxed each glass's atoms and volume at 0 K. Springs kept the hot anions from pairing. So fast a quench leaves more disorder than a real glass has, and the composition may really crystallise or unmix.", "cell": "Number 4 of 6. One cell's values scatter about the glass's.", "atoms_in_the_cell": {"Ca": 18, "N": 26, "O": 31, "Si": 26}, "structure": {"method": "A learned potential's quench, last relaxed in r²SCAN+rVV10 by our DFT code.", "cubic_cell_side_angstrom": 10.912, "positions_angstrom": {"Ca": [[9.56, 1.49, 7.92], [4.29, 7.63, 5.53], [6.12, 2.52, 8.27], [0.16, 10.28, 4.06], [7.37, 8.45, 9.32], [3.27, 1.83, 5.15], [3.41, 8.49, 10.1], [1.57, 7.27, 7.53], [3.55, 4.46, 10.36], [7.42, 5.7, 4.02], [2.12, 6.79, 2.62], [6.23, 0.44, 5.53], [9.23, 5.93, 8.13], [0.31, 8.91, 0.92], [3.52, 0.9, 10.71], [1.06, 4.05, 7.99], [9.9, 4.18, 2.48], [1.99, 0.36, 7.74]], "N": [[5.78, 4.81, 0.4], [7.88, 4.61, 6.41], [8.53, 9.28, 5.8], [10.26, 2.43, 0.2], [5.06, 5.23, 5.85], [10.75, 10.44, 7.39], [5.31, 2.69, 4.36], [8.82, 8.16, 0.46], [9.22, 9.24, 2.99], [4.22, 9.13, 3.52], [0.47, 2.41, 3.42], [0.51, 5.67, 3.93], [6.72, 8.28, 4.37], [6.94, 7.09, 7.02], [5.7, 4.9, 8.34], [9.62, 8.36, 8.3], [6.13, 9.66, 7.15], [8.45, 0.16, 1.01], [6.59, 9.76, 1.87], [7.65, 6.27, 9.92], [0.26, 0.25, 1.59], [9.74, 5.14, 0.11], [1.72, 2.02, 9.32], [7.66, 3.03, 10.14], [8.05, 3.37, 3.96], [6.46, 2.17, 1.69]], "O": [[0.55, 6.08, 9.11], [5.02, 2.52, 10.31], [3.19, 9.85, 1.01], [1.59, 8.94, 2.91], [9.86, 3.64, 8.72], [5.69, 7.3, 1.99], [5.04, 7.03, 9.91], [9.92, 2.74, 5.86], [2.49, 0.48, 3.11], [1.15, 1.17, 5.71], [10.05, 10.79, 9.96], [2.47, 6.38, 5.52], [0.09, 8.28, 5.65], [4.05, 0.21, 6.5], [2.03, 2.23, 1.12], [3.57, 5.83, 1.31], [7.15, 0.84, 3.56], [9.14, 6.98, 4.56], [7.64, 1.9, 6.54], [5.41, 5.08, 3.14], [4.21, 10.44, 9.06], [10.81, 5.9, 6.53], [1.4, 3.7, 5.73], [1.31, 4.29, 10.77], [1.18, 9.14, 9.52], [3.11, 4.34, 4.08], [3.46, 8.66, 7.37], [4.06, 3.03, 7.12], [0.96, 6.8, 0.75], [8.16, 5.86, 1.97], [3.0, 5.3, 8.09]], "Si": [[4.73, 4.27, 4.41], [10.65, 6.65, 5.12], [8.47, 8.5, 4.25], [4.51, 9.93, 7.54], [9.23, 3.6, 10.24], [0.43, 2.46, 5.08], [1.05, 2.63, 10.7], [6.55, 5.48, 6.88], [9.92, 9.08, 6.78], [6.08, 5.8, 9.83], [8.52, 6.44, 0.48], [9.97, 0.74, 0.52], [7.08, 0.53, 1.92], [1.82, 5.05, 4.86], [8.32, 9.35, 1.54], [1.26, 1.39, 2.33], [0.4, 5.69, 10.65], [6.71, 2.49, 3.41], [8.29, 3.18, 5.66], [4.26, 4.61, 7.35], [10.65, 9.62, 8.92], [5.72, 8.68, 2.92], [5.13, 5.8, 1.66], [6.31, 3.12, 0.24], [7.0, 8.54, 6.25], [2.96, 9.81, 2.62]]}}, "density": {"method": "The volume that VASP's r²SCAN+rVV10 gave after the learned potential's quench.", "known_error": "It was 4% from the measured density (root mean square) in 45 oxide glasses and dense films.", "g_per_cm3": 2.95}, "thermal_conductivity": {"method": "Calculated by the harmonic theory of Allen and Feldman, in r²SCAN+rVV10 without spin, by our plane-wave PAW DFT code. That relaxed the cell's atoms again at its volume, to 0.003 eV/Å, and found its force constants by perturbation theory, at 500 eV and Γ. They were interpolated to 4×4×4 wavevectors, with the long-ranged forces of the Born charges. A mode's diffusivity sums its couplings to the others by the heat flux, and we gave that sum's delta function a Gaussian's standard deviation of 1.4 meV, which is four spacings of the lower half of the modes. The modes have Bose–Einstein statistics, and the structure is frozen at every temperature. Anharmonicity, the long free paths of sound waves, any electrons' heat and a film's interfaces are left out.", "known_error": "It usually reads low, and it failed its check on films. For about 55 bulk oxide glasses at room temperature, it gave a median 0.8 of the measured value, and 0.65 to 1.1 for eight in ten. About a quarter of those were measured as diffusivities, which we multiplied by our own heat capacities. For 19 oxide and nitride films the median was 0.8 too, but that range was 0.5 to 1.6, and it predicted the changes between one laboratory's films no better than assuming none. In–Zn and In–Ga–Zn oxides read 0.45 to 0.75, and no oxide of Hf or Zr could be checked. Other temperatures are nearly unchecked, and the cold values can be much lower still, as Si₃N₄'s was at 100 K.", "at_300_k_w_per_m_k": 0.994, "along_x_y_and_z_at_300_k_w_per_m_k": [1.01, 0.988, 0.981], "by_temperature_w_per_m_k": {"100 K": 0.484, "150 K": 0.686, "200 K": 0.824, "250 K": 0.922, "300 K": 0.994, "400 K": 1.09, "500 K": 1.15, "600 K": 1.18}}, "dielectric_response": {"method": "Perturbation theory in r²SCAN+rVV10 by our DFT code, on a shifted 2×2×2 mesh, with the ions' part from the harmonic modes at Γ. One soft mode can dominate that part in a cell.", "known_error": "These weren't themselves checked against measurements. In 356 oxide cells both constants were a median 2% above those of a method in VASP, whose static constant erred by about 25% against measured oxides. That one was 1.6 to 1.8 times too high for five of nine films with much La or Zr, and only 0.4 to 0.6 of the four highest measured constants, those of Nb₂O₅, SrTa₂O₆, LaLuO₃ and a bismuth borate.", "electronic_dielectric_constant": 3.38, "static_dielectric_constant": 11.9, "mean_born_charges_e": {"Ca": 2.41, "N": -2.31, "O": -2.02, "Si": 3.05}}, "run_times": ["r²SCAN+rVV10 relaxation, perturbation theory with a field and Allen–Feldman sums in our DFT code (101 atoms): 426 s on 16 vCPUs (AMD EPYC)."]}